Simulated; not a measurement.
{"material": "amorphous Ta₅₉Ge₄₁ oxide", "family": "optical oxide films and glasses", "design": {"base": "Ta", "second": "Ge", "second_percent": 41, "third": null, "third_percent": 0, "fourth": null, "fourth_percent": 0}, "nominal_atomic_percent": {"Ge": 12.44, "O": 69.65, "Ta": 17.91}, "method": "One cell of this glass, which learned potentials quenched from the melt and DFT then relaxed. One cell's values scatter about the glass's. Springs kept the hot anions from pairing. So fast a quench leaves more disorder than a real glass has, and the composition may really crystallise or unmix. VASP then calculated the cells in r²SCAN+rVV10 at one k-point, without spin. A cell counts as relaxed if no force is over 0.15 eV/Å. A learned potential proposes how the ions follow a strain or a field, and directions in which it slides are pinned. That can leave one cell's modulus a fifth too high. The moduli are Voigt's averages, an upper bound. Neighbours are counted within 1.32 times the cation's usual distance to its three nearest anions, and their means are over the cations. The mean bond length averages each kind of bond's median. The formation energy is from the elements' crystals and molecules, whose runs had their own cutoff and k-meshes, with no correction. The electrons' responses are plain r²SCAN's. The spectrum is of independent electrons on a finer mesh, with the empty bands raised by HSE06's shift. Tauc's line is fitted where α is 30,000 to 200,000 per cm, and no gap is given where it ends well below the cells' lowest transitions. The index is at 633 nm, from ε∞ in a finite field, with that spectrum's dispersion.", "check_against_measurements": {"summary": "Against measurements on dense films and bulk glasses of oxides and oxynitrides, this method's mean error, and its root-mean-square error in a change, were: density 1% low and 5% (45 cases); Young's modulus 18% low and 21% (29 cases); index 1% high and 3% (34 cases); dielectric constant κ 3% low and 37% (76 cases); Tauc gap 13% low and 23% (31 cases, and 1 with no value). Over amorphous materials of all sorts, they were 1% high and 2% for 50 bond lengths, and 1% high and 13% for 53 coordination numbers. No formation energy or thermal conductivity was compared.", "properties": {"density": {"bar": "met", "least_change_taken_as_resolved": "12%"}, "Young's modulus": {"bar": "missed, with an error in a change of 21% (23% among films), against a bar of 11% and 64% for predicting no change", "least_change_taken_as_resolved": "26%"}, "refractive index": {"bar": "missed, with an error in a change of 4.1% among films, against a bar of 3.5% and 19% for predicting no change", "least_change_taken_as_resolved": "7%"}, "dielectric constant κ": {"bar": "missed, with an error in a change of 37% (45% among films), against a bar of 15% and 90% for predicting no change", "least_change_taken_as_resolved": "57%"}, "Tauc gap": {"bar": "missed, with an error in a change of 23%, against a bar of 9% and 39% for predicting no change", "least_change_taken_as_resolved": "26%"}, "mean bond length": {"bar": "missed, with an error in a change of 2.7% among films, against a bar of 2% and 22% for predicting no change", "least_change_taken_as_resolved": "4%"}, "mean coordination number": {"bar": "missed, with an error in a change of 13% (15% among films), against a bar of 10% and 69% for predicting no change", "least_change_taken_as_resolved": "17%"}}}, "atoms_in_the_cell": {"Ge": 13, "O": 71, "Ta": 18}, "density_g_per_cm3": 5.993, "youngs_modulus_gpa": 66.01, "mean_coordination": 5.032, "mean_bond_length_angstrom": 1.888, "formation_energy_ev_per_atom": -2.494, "static_dielectric_constant": 12.189, "refractive_index": 1.917, "tauc_gap_ev": 4.934, "bulk_modulus_gpa": 44.282, "shear_modulus_gpa": 26.371, "electronic_dielectric_constant": 3.549, "hse06_gap_between_levels_at_gamma_ev": 4.792, "failures": [], "structure_from_the_learned_potential": {"cubic_cell_side_angstrom": 11.576, "positions_angstrom": {"Ge": [[6.766, 11.091, 4.356], [4.195, 11.573, 8.288], [3.606, 3.918, 7.144], [7.137, 7.213, 1.444], [5.23, 9.695, 2.04], [9.583, 9.923, 4.012], [11.338, 1.462, 10.186], [4.204, 3.694, 10.873], [9.302, 5.391, 0.841], [5.696, 5.937, 6.758], [1.336, 8.164, 8.65], [5.956, 1.76, 9.931], [8.558, 0.203, 9.787]], "O": [[0.279, 8.418, 5.0], [1.412, 9.611, 9.609], [7.446, 1.26, 10.675], [1.424, 0.831, 2.529], [3.192, 11.374, 0.889], [3.772, 4.516, 8.778], [6.761, 9.945, 5.654], [2.34, 6.98, 9.482], [6.22, 9.205, 8.491], [8.492, 2.731, 5.617], [4.726, 8.056, 10.314], [4.123, 5.269, 6.149], [10.626, 2.688, 3.809], [7.923, 10.217, 10.148], [11.05, 2.973, 10.916], [11.532, 1.722, 8.454], [4.548, 7.283, 7.68], [2.427, 3.686, 11.022], [10.515, 3.855, 7.354], [10.864, 5.629, 0.214], [6.546, 1.066, 5.091], [5.78, 0.741, 8.514], [8.243, 3.227, 8.461], [4.785, 2.657, 6.707], [1.936, 10.323, 4.295], [8.17, 4.934, 11.146], [9.233, 4.11, 2.026], [1.085, 11.086, 6.758], [7.105, 3.583, 3.552], [9.103, 5.782, 8.73], [9.296, 5.429, 4.531], [7.141, 7.74, 11.323], [1.199, 9.886, 0.766], [6.322, 8.369, 2.453], [0.604, 3.318, 1.563], [4.791, 3.198, 4.053], [8.841, 6.895, 1.631], [1.985, 3.313, 6.846], [9.358, 8.201, 4.063], [10.837, 1.284, 6.151], [0.126, 6.111, 3.367], [4.532, 5.442, 10.971], [6.235, 5.766, 8.563], [4.843, 3.368, 1.042], [6.667, 4.544, 6.155], [1.305, 0.774, 10.634], [3.858, 10.794, 9.843], [0.464, 4.948, 9.483], [1.989, 8.336, 7.033], [4.19, 8.657, 5.322], [2.376, 7.221, 3.99], [4.277, 10.42, 7.039], [4.308, 1.92, 10.501], [5.66, 10.105, 0.381], [11.147, 6.172, 6.344], [10.128, 0.287, 10.57], [1.295, 1.419, 5.007], [3.547, 9.332, 2.363], [8.85, 0.731, 8.14], [1.741, 5.663, 1.12], [6.512, 7.314, 6.088], [6.088, 3.529, 9.985], [11.335, 7.476, 8.619], [5.498, 11.006, 3.159], [6.484, 5.645, 1.811], [11.101, 10.603, 3.341], [3.968, 5.449, 2.814], [10.024, 10.518, 5.63], [1.886, 3.968, 3.798], [8.237, 10.864, 3.418], [2.828, 1.067, 7.98]], "Ta": [[9.01, 3.788, 3.866], [5.371, 4.287, 2.517], [1.279, 1.546, 7.027], [7.609, 4.692, 9.37], [0.142, 11.26, 5.17], [4.141, 6.515, 9.424], [2.036, 5.669, 2.926], [10.725, 6.962, 4.686], [2.083, 10.621, 2.223], [0.737, 4.393, 11.383], [6.323, 9.169, 10.431], [9.519, 2.282, 7.163], [2.336, 8.636, 5.209], [0.822, 2.517, 3.189], [2.239, 10.792, 10.859], [10.871, 5.636, 8.184], [5.568, 8.919, 6.711], [6.112, 2.892, 5.347]]}}, "structure_relaxed_by_dft": {"cubic_cell_side_angstrom": 11.393, "positions_angstrom": {"Ge": [[6.676, 10.855, 4.18], [4.264, 11.34, 8.069], [3.523, 3.745, 7.034], [6.841, 7.142, 1.404], [4.896, 9.504, 2.118], [9.438, 9.87, 3.549], [11.209, 1.46, 10.201], [4.152, 3.61, 10.592], [9.129, 5.454, 0.894], [5.626, 5.776, 6.703], [1.38, 8.015, 8.378], [5.91, 1.678, 9.767], [8.457, 0.142, 9.757]], "O": [[0.192, 8.651, 4.989], [1.661, 9.448, 9.32], [7.352, 1.23, 10.626], [1.448, 1.03, 2.387], [3.163, 11.159, 0.944], [3.738, 4.329, 8.675], [6.83, 9.678, 5.444], [2.25, 6.679, 9.127], [6.126, 9.035, 8.31], [8.358, 2.66, 5.583], [4.36, 8.028, 10.147], [4.089, 5.071, 6.022], [10.48, 2.749, 3.864], [7.714, 10.021, 10.122], [11.016, 2.87, 11.153], [11.268, 1.788, 8.454], [4.485, 7.156, 7.474], [2.395, 3.621, 10.89], [10.381, 3.824, 7.072], [10.663, 5.663, 0.206], [6.548, 0.968, 5.027], [5.841, 0.733, 8.28], [8.332, 3.12, 8.534], [4.613, 2.428, 6.57], [1.911, 10.238, 4.213], [8.037, 4.908, 10.998], [9.101, 4.214, 2.127], [0.98, 10.765, 6.814], [6.981, 3.652, 3.644], [8.934, 5.74, 8.434], [9.145, 5.541, 4.638], [6.71, 7.615, 11.098], [1.124, 9.806, 0.581], [5.996, 8.176, 2.521], [0.861, 3.779, 1.883], [4.718, 2.976, 3.95], [8.584, 6.995, 1.515], [1.875, 3.189, 6.842], [9.256, 8.154, 3.773], [10.692, 1.129, 6.162], [11.371, 6.152, 3.137], [4.488, 5.365, 10.818], [6.106, 5.758, 8.54], [4.86, 3.213, 0.937], [6.59, 4.289, 6.379], [1.411, 0.761, 10.39], [4.153, 10.564, 9.697], [0.362, 4.8, 9.319], [2.071, 8.154, 6.768], [4.274, 8.448, 5.037], [2.172, 6.936, 3.977], [4.287, 10.235, 6.759], [4.232, 1.814, 10.25], [5.454, 9.946, 0.521], [11.21, 6.155, 6.147], [10.017, 0.252, 10.574], [1.29, 1.267, 4.991], [3.208, 9.101, 2.433], [8.742, 0.61, 8.091], [1.754, 5.864, 0.913], [6.513, 7.067, 5.94], [6.015, 3.445, 9.742], [11.148, 7.431, 8.408], [5.213, 10.81, 3.237], [6.366, 5.528, 1.835], [11.046, 10.506, 3.027], [3.756, 5.217, 2.658], [9.65, 10.476, 5.204], [1.858, 3.964, 4.131], [7.998, 10.7, 2.996], [2.781, 0.895, 7.916]], "Ta": [[8.881, 3.874, 3.965], [5.241, 4.135, 2.453], [1.199, 1.419, 7.022], [7.53, 4.644, 9.24], [0.121, 10.804, 5.176], [4.102, 6.419, 9.273], [1.836, 5.431, 2.732], [10.589, 6.994, 4.564], [1.818, 10.545, 2.175], [0.767, 4.47, 11.222], [5.992, 9.153, 10.261], [9.397, 2.195, 7.132], [2.434, 8.468, 4.963], [0.893, 2.538, 3.424], [2.368, 10.614, 10.654], [10.72, 5.562, 7.942], [5.589, 8.709, 6.51], [6.027, 2.75, 5.303]]}}, "run_times": ["melt and quench on the learned potential PET-MAD-S 1.6 (with VASP's single points, to correct its pressure), 6 runs (99 to 102 atoms): 7,364 to 14,751 s each on 4 vCPUs (AMD EPYC, Intel Xeon).", "r²SCAN+rVV10 relaxation in VASP, 6 runs (99 to 102 atoms): 815 to 3,413 s each on 16 vCPUs (AMD EPYC, Intel Xeon).", "r²SCAN response to a field in VASP, 4 runs (99 to 102 atoms): 3,053 to 3,814 s each on 16 vCPUs (AMD EPYC, Intel Xeon).", "r²SCAN response to a field in VASP (again, by damped steps, as the Born charges had missed their sum rule), 2 runs (99 atoms): 4,432 to 5,029 s each on 16 vCPUs (AMD EPYC).", "r²SCAN+rVV10 force constants in VASP, 4 runs (99 to 102 atoms): 1,344 to 2,083 s each on 16 vCPUs (AMD EPYC, Intel Xeon).", "r²SCAN+rVV10 elastic constants in VASP, 6 runs (99 to 102 atoms): 1,736 to 2,573 s each on 16 vCPUs (AMD EPYC, Intel Xeon).", "HSE06 levels in VASP, 4 runs (99 to 102 atoms): 267 to 414 s each on 16 vCPUs (AMD EPYC).", "r²SCAN optical spectrum in VASP, 4 runs (99 to 102 atoms): 543 to 888 s each on 16 vCPUs (AMD EPYC, Intel Xeon)."]}